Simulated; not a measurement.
{"formula": "Li3Ta12O31", "space_group": "Pm", "property": "surface energy and work function", "of": {"face": "(1 0 -1)", "terminations": ["TaO, with O at 0.64 Å and 2 O at 1.12 Å beneath it as cut", "O, with TaO at 0.41 Å and 2 O at 1.37 Å beneath it as cut"]}, "method": {"name": "r²SCAN on a slab", "program": "dft"}, "notes": ["The cut isn't flat, but goes round some atoms.", "The cut breaks 10.8 Ta–O (1.97 to 2.17 Å) bonds per nm², for the two new faces together.", "The slab's two sides differ, so its energy and stress are their means, and any pair of numbers is in the order of the terminations.", "The slab is bare and stoichiometric. A learned potential (PET-OMat) chose its cut and starting positions, from which r²SCAN relaxed it, with its middle held.", "The values leave out spin–orbit coupling."], "caution": "Some of these results are doubtful; see the notes after them.", "values": {"mean_surface_energy_J_per_m2": null, "work_function_eV": null}, "structure": {"cell": {"a": 8.974, "b": 3.874, "c": 16.893, "beta": 90.07}, "sites": [["Li", "1a", 0, 0, 0], ["Li", "1a", 0.0017, 0, 0.2299], ["Li", "1a", 0.3082, 0, 0.5029], ["Ta", "1b", 0.112, 0.5, 0.1146], ["Ta", "1b", 0.2027, 0.5, 0.6176], ["Ta", "1b", 0.3413, 0.5, 0.3054], ["Ta", "1b", 0.3431, 0.5, 0.923], ["Ta", "1b", 0.4766, 0.5, 0.114], ["Ta", "1b", 0.5514, 0.5, 0.4946], ["Ta", "1b", 0.5537, 0.5, 0.7327], ["Ta", "1b", 0.7576, 0.5, 0.2346], ["Ta", "1b", 0.758, 0.5, 0.9953], ["Ta", "1b", 0.8398, 0.5, 0.6141], ["Ta", "1b", 0.9689, 0.5, 0.4246], ["Ta", "1b", 0.9702, 0.5, 0.8072], ["O", "1a", 0.0947, 0, 0.1143], ["O", "1a", 0.2092, 0, 0.608], ["O", "1a", 0.3278, 0, 0.2984], ["O", "1a", 0.3429, 0, 0.9258], ["O", "1a", 0.4712, 0, 0.1133], ["O", "1a", 0.5323, 0, 0.4998], ["O", "1a", 0.7827, 0, 0.2303], ["O", "1a", 0.7823, 0, 0.9997], ["O", "1a", 0.8377, 0, 0.617], ["O", "1a", 0.9776, 0, 0.8023], ["O", "1a", 0.9833, 0, 0.4286], ["O", "1b", 0.0241, 0.5, 0.5416], ["O", "1b", 0.0274, 0.5, 0.6896], ["O", "1b", 0.1527, 0.5, 0.8701], ["O", "1b", 0.1561, 0.5, 0.3647], ["O", "1b", 0.2864, 0.5, 0.0391], ["O", "1b", 0.288, 0.5, 0.1869], ["O", "1b", 0.3352, 0.5, 0.5256], ["O", "1b", 0.353, 0.5, 0.6976], ["O", "1b", 0.4891, 0.5, 0.3865], ["O", "1b", 0.4933, 0.5, 0.8381], ["O", "1b", 0.5423, 0.5, 0.2338], ["O", "1b", 0.5428, 0.5, 0.9943], ["O", "1b", 0.6065, 0.5, 0.6163], ["O", "1b", 0.7055, 0.5, 0.1148], ["O", "1b", 0.7687, 0.5, 0.7346], ["O", "1b", 0.7693, 0.5, 0.4962], ["O", "1b", 0.8216, 0.5, 0.3426], ["O", "1b", 0.8211, 0.5, 0.8874], ["O", "1b", 0.9788, 0.5, 0.0252], ["O", "1b", 0.9794, 0.5, 0.204]], "relaxed_in": "r²SCAN", "starting_structure": "a calculated one from the Alexandria database", "slab": {"atoms": 92, "thickness_A": 15.9, "surface_cell": {"a": 3.87, "b": 19.12, "gamma": 90.0}}}, "ground_state": {"method": "r²SCAN", "program": "dft", "energy_above_hull_meV_per_atom": 61, "magnetic_order": "none"}, "notes_on_the_results": {"notes": ["More than 3.5 Å below the face, neighbouring atoms move 0.7 Å against each other as the slab relaxes, so it may no longer be a piece of this crystal. So its figures are unreliable, and none is given as a value."], "on_the_method": {"known_error": "None applies, since it gives no value."}}, "run_times": {"this_property": ["The learned potential PET-OMat, first guess at the structure, which DFT may not use (46 atoms): 21 s on 4 vCPUs (AMD EPYC).", "The learned potential PET-OMat, screening and relaxations of candidate slabs, 4 runs: from 3.9 min (at most 112 atoms, 1 face) to 14 min (at most 200 atoms, 7 faces) on 16 vCPUs (AMD EPYC), summing to 36 min.", "r²SCAN relaxation in a fixed cell, 4 runs (cell with vacuum): from 70 s (46 atoms, 50 k-points, 7 steps) to 7.2 min (92 atoms, 30 k-points, 7 steps) on 16 vCPUs, summing to 13 min.", "r²SCAN single point, 7 runs: from 69 s (46 atoms, 98 k-points, cell with vacuum) to 4.7 min (92 atoms, 56 k-points, cell with vacuum) on 16 vCPUs, summing to 17 min.", "Together these used 18 vCPU-hours.", "These runs were for 4 cuts of its faces together."]}}